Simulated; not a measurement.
{"material": "amorphous Zr₅₆Ti₂₃Al₂₁ oxide", "nominal_atomic_percent": {"Al": 7.25, "O": 65.46, "Ti": 7.94, "Zr": 19.34}, "how_its_cells_were_made": "The learned potential PET-MAD-S 1.6 cooled 6 melts of about 100 atoms (starting temperature 3500 to 4000 K) at 76 to 87 K/ps, with its pressure corrected to DFT's, to 45% of their starting temperature, and then to 300 K in a few ps. VASP, in r²SCAN+rVV10 without spin, then relaxed each glass's atoms and volume at 0 K. Springs kept the hot anions from pairing. So fast a quench leaves more disorder than a real glass has, and the composition may really crystallise or unmix.", "cell": "Number 3 of 6. One cell's values scatter about the glass's.", "atoms_in_the_cell": {"Al": 8, "O": 66, "Ti": 8, "Zr": 19}, "structure": {"method": "A learned potential's quench, last relaxed in r²SCAN+rVV10 by our DFT code.", "cubic_cell_side_angstrom": 10.536, "positions_angstrom": {"Al": [[3.82, 2.64, 4.09], [9.21, 5.37, 4.6], [2.79, 9.18, 10.53], [0.53, 1.18, 7.48], [4.96, 0.32, 10.44], [5.7, 1.56, 2.19], [8.55, 8.53, 4.13], [8.29, 8.28, 0.83]], "O": [[6.89, 7.2, 0.29], [10.37, 10.13, 8.36], [1.98, 1.74, 8.34], [8.44, 6.91, 4.8], [2.63, 7.37, 0.16], [7.69, 8.53, 2.51], [5.76, 5.0, 0.78], [9.94, 2.22, 8.51], [1.68, 7.04, 2.92], [5.15, 2.13, 0.4], [10.47, 1.56, 2.79], [8.17, 1.21, 10.2], [8.01, 0.54, 7.44], [9.71, 3.38, 0.86], [6.63, 3.77, 9.3], [1.65, 9.41, 1.39], [2.54, 9.16, 8.77], [0.29, 7.17, 9.21], [8.19, 3.95, 7.17], [6.21, 2.12, 6.57], [2.86, 3.58, 6.48], [1.82, 0.24, 3.76], [7.83, 6.76, 7.7], [4.54, 7.41, 6.51], [8.89, 5.38, 9.76], [2.19, 8.32, 5.48], [9.71, 7.15, 1.32], [6.79, 8.95, 4.76], [3.52, 1.48, 5.36], [7.75, 4.33, 4.48], [3.82, 10.19, 6.8], [6.9, 2.84, 2.35], [5.0, 6.45, 8.96], [1.12, 10.41, 6.28], [2.38, 6.55, 7.9], [3.34, 4.93, 0.05], [6.56, 8.92, 7.22], [10.36, 5.22, 5.98], [10.04, 7.73, 6.97], [0.39, 2.19, 5.85], [8.36, 8.98, 9.66], [2.14, 2.91, 0.96], [5.86, 5.2, 6.61], [4.23, 3.59, 8.45], [5.1, 0.54, 8.7], [3.26, 0.33, 0.38], [10.23, 8.99, 3.62], [4.66, 8.91, 10.15], [5.66, 6.53, 4.1], [4.47, 7.96, 2.13], [6.06, 0.65, 3.77], [3.92, 5.45, 2.47], [5.96, 10.52, 1.34], [8.92, 9.78, 5.49], [0.58, 1.05, 0.18], [4.14, 9.16, 4.21], [3.95, 1.7, 2.63], [10.25, 4.35, 3.6], [2.82, 5.66, 5.27], [8.51, 1.6, 4.49], [5.24, 3.64, 4.35], [0.93, 5.24, 0.8], [0.77, 4.62, 8.73], [8.15, 5.1, 2.17], [9.59, 9.6, 1.13], [2.34, 3.55, 3.53]], "Ti": [[1.68, 6.15, 9.63], [2.91, 10.1, 5.15], [9.47, 5.29, 0.96], [2.4, 4.59, 1.77], [6.79, 3.76, 5.98], [4.92, 3.69, 10.15], [0.49, 8.25, 2.16], [9.59, 0.08, 10.2]], "Zr": [[7.86, 2.23, 8.49], [3.8, 5.37, 7.09], [4.69, 8.96, 8.09], [1.99, 1.0, 1.84], [0.69, 2.97, 9.99], [10.42, 0.52, 4.56], [7.15, 0.44, 5.47], [4.58, 6.78, 0.53], [8.91, 2.92, 2.82], [3.39, 7.15, 4.04], [1.32, 8.54, 7.33], [9.79, 5.84, 7.84], [1.3, 3.97, 5.25], [5.81, 9.23, 2.92], [3.76, 1.78, 7.41], [6.91, 5.84, 9.33], [6.44, 7.18, 5.92], [6.11, 4.83, 2.92], [8.6, 9.05, 7.72]]}}, "density": {"method": "The volume that VASP's r²SCAN+rVV10 gave after the learned potential's quench.", "known_error": "It was 4% from the measured density (root mean square) in 45 oxide glasses and dense films.", "g_per_cm3": 4.81}, "thermal_conductivity": {"method": "Calculated by the harmonic theory of Allen and Feldman, in r²SCAN+rVV10 without spin, by our plane-wave PAW DFT code. That relaxed the cell's atoms again at its volume, to 0.003 eV/Å, and found its force constants by perturbation theory, at 500 eV and Γ. They were interpolated to 4×4×4 wavevectors, with the long-ranged forces of the Born charges. A mode's diffusivity sums its couplings to the others by the heat flux, and we gave that sum's delta function a Gaussian's standard deviation of 1.2 meV, which is four spacings of the lower half of the modes. The modes have Bose–Einstein statistics, and the structure is frozen at every temperature. Anharmonicity, the long free paths of sound waves, any electrons' heat and a film's interfaces are left out.", "known_error": "It usually reads low, and it failed its check on films. For about 55 bulk oxide glasses at room temperature, it gave a median 0.8 of the measured value, and 0.65 to 1.1 for eight in ten. About a quarter of those were measured as diffusivities, which we multiplied by our own heat capacities. For 19 oxide and nitride films the median was 0.8 too, but that range was 0.5 to 1.6, and it predicted the changes between one laboratory's films no better than assuming none. In–Zn and In–Ga–Zn oxides read 0.45 to 0.75, and no oxide of Hf or Zr could be checked. Other temperatures are nearly unchecked, and the cold values can be much lower still, as Si₃N₄'s was at 100 K.", "at_300_k_w_per_m_k": 1.13, "along_x_y_and_z_at_300_k_w_per_m_k": [1.09, 1.13, 1.16], "by_temperature_w_per_m_k": {"100 K": 0.494, "150 K": 0.731, "200 K": 0.908, "250 K": 1.03, "300 K": 1.13, "400 K": 1.24, "500 K": 1.3, "600 K": 1.34}}, "dielectric_response": {"method": "Perturbation theory in r²SCAN+rVV10 by our DFT code, on a shifted 2×2×2 mesh, with the ions' part from the harmonic modes at Γ. One soft mode can dominate that part in a cell.", "known_error": "These weren't themselves checked against measurements. In 356 oxide cells both constants were a median 2% above those of a method in VASP, whose static constant erred by about 25% against measured oxides. That one was 1.6 to 1.8 times too high for five of nine films with much La or Zr, and only 0.4 to 0.6 of the four highest measured constants, those of Nb₂O₅, SrTa₂O₆, LaLuO₃ and a bismuth borate.", "electronic_dielectric_constant": 4.6, "static_dielectric_constant": 24.2, "mean_born_charges_e": {"Al": 3.12, "O": -2.45, "Ti": 4.76, "Zr": 5.21}}, "run_times": ["r²SCAN+rVV10 relaxation, perturbation theory with a field and Allen–Feldman sums in our DFT code (101 atoms): 537 s on 16 vCPUs (AMD EPYC)."]}